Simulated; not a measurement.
{"formula": "CaIrZnIn", "space_group": "Cmc2_1", "property": "Mössbauer parameters", "of": {"nucleus": "193Ir"}, "method": {"name": "r²SCAN", "program": "dft", "known_error": "These runs use's own PAW data, which differ from the ground state's."}, "notes": ["Spin–orbit coupling is left out, which can move the gradients at and beside Ir and In. In our tests it moved some heavy elements' by next to nothing, and Bi's in Bi₂Se₃ by over half.", "Where the asymmetry is near 1, the signs and Vzz's axis say little."], "structure": {"cell": {"a": 4.223, "b": 10.37, "c": 7.529}, "sites": [["Ca", "4a", 0, 0.0684, 0], ["Ir", "4a", 0, 0.2151, 0.4855], ["Zn", "4a", 0, 0.3402, 0.7922], ["In", "4a", 0, 0.3599, 0.1854]], "relaxed_in": "r²SCAN", "starting_structure": "a calculated one from the Open Quantum Materials Database"}, "values": {"sites": {"Ir": {"isomer_shift_mm_per_s": 0.63, "quadrupole_splitting_mm_per_s": -1.1, "Vzz_1e21_V_per_m2": -6.4, "asymmetry": 0.86, "Vzz_axis": "at 61° to its shortest bond (to Zn)"}}}, "ground_state": {"method": "r²SCAN", "program": "dft", "energy_above_hull_meV_per_atom": 64, "magnetic_order": "none"}, "notes_on_the_results": {"notes": ["The parameters are for atoms at rest. Velocities are for the γ ray of 73 keV. The splitting has the sign of eQVzz, for the ground level's tabulated quadrupole moment Q of +751 mb (Stone, IAEA, INDC(NDS)-0833, 2021).", "By Löwdin's projections in the DFT code, Ir's d orbitals hold 8.43 electrons, and dxy + dx²−y² − (dxz + dyz)/2 − dz² is +0.08, with z along the axis of Vzz. These counts move charge from anions to cations, so they compare only between sites with like neighbours, and to about 0.03 electron. A positive imbalance makes Vzz more positive, but uneven p orbitals, which aren't counted, often outweigh it.", "The isomer shift is against Ir metal, from the density at the nucleus by a straight line that is fitted to the measured shifts of 7 sites. So few sites make the known error itself unsure, and five of them are complex ions, which we calculated in salts of our own choice."]}, "run_times": {"this_property": ["r²SCAN single point with electric field gradients (8 atoms, 2,520 k-points): 3.4 min on 4 vCPUs (Intel Xeon).", "r²SCAN single point with electric field gradients on a coarser k-mesh as a check (8 atoms, 1,344 k-points): 2.0 min on 4 vCPUs (Intel Xeon).", "r²SCAN single point (8 atoms, 540 k-points): 72 s on 4 vCPUs (Intel Xeon).", "Together these used 26 vCPU-minutes."]}}